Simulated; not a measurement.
{"formula": "K3Ga3As4", "space_group": "Pnna", "property": "electric field gradients and quadrupole couplings", "method": {"name": "r²SCAN+rVV10", "program": "dft", "known_error": "In our tests on 74 crystals, 83 quadrupole couplings of various elements lay typically 10% from the measured ones, and within 25% four times in five, though small ones can be far off."}, "notes": ["The gradients are for atoms at rest. Vzz is the tensor's principal value of largest size. A coupling is the size of eQVzz/h, for the isotope's tabulated quadrupole moment Q (Stone, IAEA, INDC(NDS)-0833, 2021). A site's number counts its element's sites in the structure's order.", "The remaining notes are on the crystal's structure and ground state.", "The gap in r²SCAN+rVV10 is typically 20 to 30% too narrow, by our tests."], "structure": {"cell": {"a": 6.614, "b": 14.84, "c": 10.632}, "sites": [["K", "4c", 0.25, 0, 0.079], ["K", "8e", 0.0636, 0.0936, 0.62], ["Ga", "4d", 0.3113, 0.25, 0.25], ["Ga", "8e", 0.0952, 0.7165, 0.611], ["As", "8e", 0.0439, 0.136, 0.3065], ["As", "8e", 0.0439, 0.1756, 0.905]], "relaxed_in": "r²SCAN+rVV10", "starting_structure": "a measured one from the Crystallography Open Database"}, "values": {"sites": {"K1": {"Vzz_1e21_V_per_m2": -2.16, "asymmetry": 0.07, "isotope": "39K", "quadrupole_coupling_size_MHz": 3.15, "highest_NQR_line_MHz": 1.58}, "K2": {"Vzz_1e21_V_per_m2": 1.05, "asymmetry": 0.7, "isotope": "39K", "quadrupole_coupling_size_MHz": 1.54, "highest_NQR_line_MHz": 0.83}, "Ga1": {"Vzz_1e21_V_per_m2": 2.36, "asymmetry": 0.48, "isotope": "69Ga", "quadrupole_coupling_size_MHz": 9.75, "highest_NQR_line_MHz": 5.06}, "Ga2": {"Vzz_1e21_V_per_m2": 3.55, "asymmetry": 0.13, "isotope": "69Ga", "quadrupole_coupling_size_MHz": 14.7, "highest_NQR_line_MHz": 7.35}, "As1": {"Vzz_1e21_V_per_m2": -4.75, "asymmetry": 0.39, "Vzz_axis": "at 47° to its shortest bond (to Ga)", "isotope": "75As", "quadrupole_coupling_size_MHz": 35.7, "highest_NQR_line_MHz": 18.3}, "As2": {"Vzz_1e21_V_per_m2": -12.9, "asymmetry": 0.25, "Vzz_axis": "at 66° to its shortest bond (to Ga)", "isotope": "75As", "quadrupole_coupling_size_MHz": 96.9, "highest_NQR_line_MHz": 48.9}}}, "ground_state": {"method": "r²SCAN+rVV10", "program": "dft", "energy_above_hull_meV_per_atom": 0, "magnetic_order": "none"}, "notes_on_the_results": {"notes": ["By Löwdin's projections, As1's p orbital along the axis of Vzz holds 1.42 electrons, and the two across it 1.29 each on average; As2's p orbital along the axis of Vzz holds 1.54 electrons, and the two across it 1.19 each on average. These counts move charge from anions to cations, so they compare only between sites with like neighbours, and to about 0.03 electron. In our tests such counts followed large changes of a gradient, but not always those of about 10%."]}, "run_times": {"this_property": ["r²SCAN+rVV10 single point with electric field gradients (40 atoms, 40 k-points): 61 s on 16 vCPUs (Intel Xeon).", "r²SCAN+rVV10 single point (40 atoms, 40 k-points): 40 s on 16 vCPUs (AMD EPYC).", "Together these used 27 vCPU-minutes."]}}